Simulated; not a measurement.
{"formula": "FeSn2F11", "space_group": "Ibam", "property": "magnetic ordering temperature, exchange couplings and magnons", "method": {"name": "r²SCAN+U (U = 2.5 eV on Fe) fit to collinear orders' energies, with a classical Monte Carlo", "program": "The DFT code and UppASD 6.0.2", "known_error": "On oxides and fluorides with a U it was mostly too low, and came within a quarter of the measured ordering temperature for 7 of 9 in our first test but only 1 of 11 in a second, where it gave 0.1 to 2 times the measured one, and it was far too high for a ferromagnetic iodide."}, "notes": ["The couplings are from the energies of collinear orders, with the relaxed crystal held. 13 runs were made, in cells of up to 56 atoms. The k-meshes have 16 to 27 points.", "The magnons are from linear spin-wave theory without anisotropy.", "The Curie–Weiss temperature is much rougher than an ordering temperature, and can have the wrong sign where couplings compete.", "A coupling's neighbours are the number of such pairs that an atom of its first site has, on average.", "With the same couplings, quantum spins S would have mean-field and Curie–Weiss temperatures (S + 1)/S times as large as these classical ones.", "With a U the couplings and magnons may still be too strong. Classical spins order too low, which can hide that in the temperature.", "The values leave out spin–orbit coupling.", "The remaining notes are on the crystal's structure and ground state.", "In our tests on five chlorides and bromides, the gap in r²SCAN with a U was up to 1.5 eV too narrow. We have tested no fluoride, whose gap may be several eV too narrow.", "r²SCAN+U can choose the wrong magnetic order, or give one to a crystal that really has none."], "values": {"neel_temperature_K": 13, "mean_field_temperature_K": 20, "curie_weiss_temperature_K": -21, "model_keeps_the_order": true, "magnon_bandwidth_meV": 2.1, "fastest_magnon_speed_km_per_s": 1.2, "slowest_magnon_speed_km_per_s": 0.76, "mean_spins_with_what_they_induce_μB": {"Fe": 5.0}, "chief_couplings": [{"pair": "Fe–Fe", "distance_Å": 5.01, "neighbours": 2, "spins": "opposed", "J_meV": -1.62}, {"pair": "Fe–Fe", "distance_Å": 6.08, "neighbours": 4, "spins": "opposed", "J_meV": -0.52}, {"pair": "Fe–Fe", "distance_Å": 7.63, "neighbours": 2, "spins": "parallel", "J_meV": 0.0}, {"pair": "Fe–Fe", "distance_Å": 7.88, "neighbours": 8, "spins": "parallel", "J_meV": -0.01}, {"pair": "Fe–Fe", "distance_Å": 9.13, "neighbours": 4, "spins": "opposed", "J_meV": 0.0}]}, "structure": {"cell": {"a": 7.634, "b": 9.463, "c": 10.013}, "sites": [["Fe", "4a", 0, 0, 0.25], ["Sn", "8j", 0.1278, 0.3105, 0], ["F", "4d", 0.5, 0, 0], ["F", "8j", 0.136, 0.7133, 0], ["F", "16k", 0.0819, 0.143, 0.1303], ["F", "16k", 0.2366, 0.4026, 0.1539]], "relaxed_in": "r²SCAN+U (U = 2.5 eV on Fe)", "starting_structure": "a calculated one from the Alexandria database"}, "ground_state": {"method": "r²SCAN+U", "program": "dft", "energy_above_hull_meV_per_atom": 99, "magnetic_order": "antiferromagnetic"}, "notes_on_the_results": {"notes": ["They are fitted to E = −Σ J e·e over pairs of unit vectors, so a positive J favours parallel spins. There are 5 couplings, out to 9.1 Å, which take in those of longer bonds. The fit misses the energies by 0.00 meV per spin, where those energies span 5.3 meV per spin.", "All of one atom's couplings add up to: Fe +5.25 meV. In such a sum each counts as positive where it favours this order. In the model, parallel spins lie 5.3 meV per spin above this order, with the structure held.", "In the model this order is stable against every small turn, so no spiral, canting or other order lies lower."]}, "run_times": {"this_property": ["r²SCAN+U single point, 2 runs (28 atoms, 3×3×3 k-mesh, spin-polarised): 21 to 33 s each on 4 vCPUs (AMD EPYC).", "r²SCAN+U single point, 11 runs (56 atoms, spin-polarised): from 15 s to 30 s (both of those: 16 k-points) on 16 vCPUs (AMD EPYC), summing to 3.8 min.", "UppASD, classical Heisenberg Monte Carlo temperature scan with the model's ground state and spin waves (2 spins and 20 couplings per cell, supercells of some thousands of spins): 33 s on 16 vCPUs (AMD EPYC).", "Together these used 73 vCPU-minutes."]}}